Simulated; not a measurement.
{"formula": "Nb0.75Hf2.25Si2", "space_group": "P4/mbm", "property": "random alloy", "of": {"alloy": "(Nb1-xHfx)3Si2", "x": 0.75}, "method": {"name": "r²SCAN on a special quasirandom cell of 60 atoms, at 0 K and without the entropy of mixing", "program": "The DFT code, and icet 4.0 for the arrangement", "known_error": "We have no test on such alloys, and in our tests on eight alloys of two metals, the mixing energy missed the measured or fitted one by 17 meV per atom on average, and by 48 in Cu–Au."}, "notes": ["Neither end member was found to have moments, and the cell was calculated without spin.", "Nb is spread evenly over 2 kinds of site, though real atoms may prefer one.", "The formation energy is relative to hcp Hf, bcc Nb and diamond Si."], "structure": {"cell": {"a": 6.927, "c": 3.613}, "sites": [[{"Nb": 0.25, "Hf": 0.75}, "2a", 0, 0, 0], [{"Nb": 0.25, "Hf": 0.75}, "4h", 0.1727, 0.6727, 0.5], ["Si", "4g", 0.3758, 0.8758, 0]], "relaxed_in": "r²SCAN", "starting_structure": "one between the relaxed Nb3Si2 and Hf3Si2, both begun in the structure of Nb3Si2, which is a calculated one from the Materials Project"}, "values": {"mixing_energy_meV_per_atom": -19.4, "interaction_parameter_eV_per_shared_site": -0.172, "formation_energy_eV_per_atom": -0.828, "density_g_per_cm3": 10.1, "volume_Å3_per_atom": 17.34, "volume_above_vegards_law_percent": -0.4}, "ground_state": {"method": "r²SCAN", "program": "dft", "energy_above_hull_meV_per_atom": 30}, "notes_on_the_results": {"notes": ["Among measured and predicted phases the hull is of Hf2NbSi2 (P4/mbm) and Hf3Si2 (P4/mbm), and lies 49 meV per atom below the end members in this structure, from which the mixing energy is taken.", "The mixing energy takes the end members on the cell's own k-points, and would be −19.0 meV per atom with them on their usual meshes. In our tests on small cells of metals, the k-points left errors of up to 4 meV per atom in the mixing energy.", "The structure is the supercell's average, in Nb3Si2's symmetry, and the atoms lie up to 0.07 Å from its sites. A learned potential took the relaxation's first steps, and DFT finished it."]}, "run_times": {"this_property": ["r²SCAN single point, 9 runs: from 6 s (10 atoms, 192 k-points, light settings) to 21 s (20 atoms, 96 k-points, spin-polarised, light settings) on 4 vCPUs (AMD EPYC), summing to 1.9 min.", "r²SCAN single point, 2 runs (20 atoms, 96 k-points, spin-polarised, light settings): 9 to 11 s each on 16 vCPUs (AMD EPYC).", "r²SCAN relaxation (10 atoms, 224 k-points, 6 steps): 16 s on 4 vCPUs (AMD EPYC).", "r²SCAN single point with band energies (10 atoms, 256 k-points, bands at 158 k-points): 9 s on 16 vCPUs (AMD EPYC).", "The learned potential PET-MAD, first guess at the structure, which DFT may not use (10 atoms): 9 s on 4 vCPUs (AMD EPYC).", "r²SCAN single point, 10 runs: from 7 s (10 atoms, 192 k-points, light settings) to 27 s (20 atoms, 96 k-points, spin-polarised, light settings) on 4 vCPUs (AMD EPYC), summing to 2.5 min.", "r²SCAN single point, 6 runs: from 12 s (10 atoms, 180 k-points, spin-polarised, light settings) to 4.3 min (60 atoms, 96 k-points) on 16 vCPUs (AMD EPYC), summing to 6.1 min.", "r²SCAN relaxation, 3 runs: from 14 s (10 atoms, 216 k-points, spin-polarised, 5 steps) to 5.1 min (60 atoms, 48 k-points, 4 steps) on 16 vCPUs (AMD EPYC), summing to 5.6 min.", "r²SCAN single point with band energies (10 atoms, 252 k-points, bands at 138 k-points): 9 s on 16 vCPUs (AMD EPYC).", "The learned potential PET-MAD, relaxations of the shaken end members, with the choice of their supercell (60 atoms): 23 s on 4 vCPUs (Intel Xeon).", "icet and the learned potential PET-MAD, search for a special quasirandom structure, and its relaxation to start DFT from (60 atoms): 31 s on 4 vCPUs (Intel Xeon).", "Together these used 3.7 vCPU-hours.", "Its runs, timed or not, include those on its pure end members."]}}